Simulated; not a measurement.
{"film": "amorphous HfAl₂O₅", "guest": "Ta", "charge": "+3", "method": "Plane-wave PAW DFT in our DFT code, at Γ, in fixed periodic cells with one added atom of the guest. Many starts were proposed by a learned potential, and r²SCAN found every structure here, with a cutoff of 330 eV, coarse grids and a held total spin. Energies are single points at those structures, with a free spin and the program's search for lower electronic states, in r²SCAN, r²SCAN+rVV10 and PBEsol at 570 eV, and in HSE06 and DD-PBE0 at 510 eV. (The cutoffs are smooth, and the program's warnings quote their upper ends, 10% higher.) Another method may prefer another site, spin or path than r²SCAN's. DD-PBE0 is PBE0 with 1/ε∞ of exact exchange, here 0.3. A full shell with a wide gap was tested for a magnetic state only in r²SCAN. There is no spin–orbit coupling, and no thermal or zero-point term. A cell's highest filled and lowest empty Kohn–Sham levels are given where they lie at the guest, shifted for its images, which can put them outside the gap.", "cells": "The film is modelled by 6 periodic cells, with no surface, which were chosen from 8 for a low energy and a wide gap. First the learned potential PET-MAD-S 1.6 quenched them from the melt at a median rate of about 70 K/ps, with springs to keep hot anions from pairing. r²SCAN, in an earlier build of our DFT code, then aged each by keeping whichever of over 100 local disturbances lowered it, and r²SCAN+rVV10 relaxed it to zero stress. This record uses 2 of them.", "check_against_measurements": "This film and charge haven't been checked. In the method's main check, which it missed, singly charged ions' barriers in SiO₂ and As₂Se₃ were about a quarter too low. Six looser comparisons were from 56% too low to 31% too high, and four disputed or doubtful measurements were missed by factors of 2 to 9.", "known_errors": "Cells' barriers scatter by a median 21% of their mean. A missed chain leaves a barrier too high, and a missed site too low. Searched twice as hard from another seed, 11 barriers under 2.8 eV moved by a mean of 7% (37% at worst). Higher ones are usually too high: 11 moved by a mean of 12% (39% at worst), mostly downwards. The RPA, at r²SCAN's structures, differed from 113 full shells' barriers by a mean of 4%, and VASP's r²SCAN from 14 barriers by 1%. In cells four times as large, 9 barriers at charge +1 moved by a mean of 1.4%, and 3 other saddles weren't found again. Real films have rarer and deeper traps, and other defects, than a few small cells do.", "film_alone": {"atoms_in_a_cell": {"Al": 28, "Hf": 14, "O": 70}, "density_g_per_cm3": 5.83, "r²SCAN_permittivity_at_Γ_as_a_median_of_three_cells": {"static": 13.56, "optical": 3.38}, "gap_at_Γ_eV": {"r²SCAN": 4.77, "r²SCAN+rVV10": 4.72, "PBEsol": 4.12, "HSE06": 5.89, "DD-PBE0": 7.15}}, "definitions": "A cell's barrier is the highest top on the lowest chain of hops found that takes the guest from its lowest site to a site at least 10 Å away, and counts from the lowest site. The search, in r²SCAN, pulled the guest from the low sites in many directions, ran elastic bands between some of them, converged the saddles that mattered, and relaxed to both sides of each. The other methods were run only at the first site and r²SCAN's one or two highest tops, so they can miss their own highest. It's that atom's own barrier, with no field and no other defect. The charge is the whole cell's, and the barrier has no correction for its images. The film's strain energy is that of its atoms as they stand, with the guest taken away, over the untouched film. Its lasting change compares the last site with the first, each emptied and relaxed. Two of the film's atoms count as bonded up to 0.33 Å over their covalent radii's sum, unless both are Si, Ge, B or P and they share two or more N, O or C neighbours. A bond is listed as broken or made only if their distance also changes by over 0.5 Å, and a metal's contacts with metals, Si or Ge aren't listed.", "this_charge's_mean_energy_over_the_stablest_at_mid-gap_eV": {"HSE06": 0.57}, "mean_barrier_eV": {"r²SCAN": 4.79, "r²SCAN+rVV10": 4.8, "PBEsol": 4.58, "HSE06": 4.88, "DD-PBE0": 4.97}, "methods_spread_percent_of_r²SCAN's": 8, "methods_agree_on_the_cells'_order": true, "rates": {"about": "log₁₀ of the rate a second of such a move, from each method's mean barrier, with an assumed prefactor of 10¹³ a second, no field, and the film and the charge unchanged. An error of 0.2 eV is 1.5 powers of ten at 400 °C.", "100 °C": {"r²SCAN": -51.7, "r²SCAN+rVV10": -51.8, "PBEsol": -48.9, "HSE06": -52.9, "DD-PBE0": -54.1, "r²SCAN's_slowest_and_fastest_cells": [-57.8, -45.8]}, "400 °C": {"r²SCAN": -22.9, "r²SCAN+rVV10": -22.9, "PBEsol": -21.3, "HSE06": -23.5, "DD-PBE0": -24.2, "r²SCAN's_slowest_and_fastest_cells": [-26.2, -19.6]}}, "by_cell": {"cell 1": {"search": "6 paths that a learned potential proposed, 386 pulls and 16 bands met 307 sites and 36 converged saddles, in 24,033 force calls, of which the last 5,041 gained little or nothing.", "barrier_eV": {"r²SCAN": 4.35, "r²SCAN+rVV10": 4.36, "PBEsol": 4.27, "HSE06": 4.45, "DD-PBE0": 4.51, "r²SCAN in VASP 6.6.1": 4.42}, "r²SCAN": {"lowest_site": {"film's_bonds_changed": {"broken": {"Al–O": 15, "Hf–O": 3}, "made": {"Al–O": 9, "Hf–O": 5}}, "neighbours_Å": "O 2.02, O 2.06, O 2.06, O 2.15, O 2.19, O 2.25, O 2.32", "guest's_Bader_charge_e": 2.07, "cell's_moment_μB": 0, "highest_filled_level": {"over_the_film's_valence_edge_eV": 2.04, "share_on_the_guest": 0.33}, "lowest_empty_level": {"over_the_film's_valence_edge_eV": 3.88, "share_on_the_guest": 0.42}, "film's_strain_energy_eV": 9.07, "atoms_within_3.6_Å_of_the_guest_xyz": "O 1.04 0.02 1.73; O 0.57 -0.52 -1.91; O -1.66 0.64 1.04; O 0.69 2.03 -0.10; O -1.23 1.14 -1.41; O -0.76 -1.60 1.38; O 1.61 -1.66 -0.07; Al -1.53 -2.25 -0.09; Al 1.05 -1.77 2.03; Al -0.10 2.51 -1.56; Al 2.26 -1.01 -1.69; Hf -2.97 0.38 -0.64; Al -1.95 -0.54 2.39; Al 0.58 1.08 3.01; Hf -0.83 0.09 -3.25; O 2.91 0.69 -1.57"}, "highest_top": {"distance_from_the_lowest_site_Å": 9.4, "film's_bonds_changed_since_then": {"broken": {"Al–O": 14, "Hf–O": 5}, "made": {"Al–O": 14, "Hf–O": 4}}, "neighbours_Å": "O 1.91, O 1.91, O 1.95, O 2.09, O 2.63", "guest's_Bader_charge_e": 2.1, "cell's_moment_μB": 0.0, "guest's_Hirshfeld_moment_μB": 0.08, "highest_filled_level": {"over_the_film's_valence_edge_eV": 1.21, "share_on_the_guest": 0.53}, "lowest_empty_level": {"over_the_film's_valence_edge_eV": 2.74, "share_on_the_guest": 0.46}, "film's_strain_energy_eV": 7.65, "atoms_within_3.6_Å_of_the_guest_xyz": "O 0.10 0.74 1.76; O 0.20 -0.26 -1.88; O 1.72 -0.84 0.37; O -1.74 1.06 -0.47; O -2.14 -0.71 1.34; Al -2.17 1.06 1.38; Hf 0.61 -2.70 -0.46; Al -1.45 0.59 -2.33; O -1.30 -2.78 -0.44; O 0.08 -2.51 1.89; Hf 1.09 -0.92 2.85; Al 3.31 -0.16 -0.17; O -0.04 3.23 1.02; Hf 1.54 1.17 -2.79; O -0.43 1.92 -2.91; Hf 1.35 2.46 2.16; O -2.25 -1.03 -2.56; O 3.05 0.04 -1.89"}, "hops": [{"top_eV": 3.56, "neighbours_at_the_top_Å": "O 1.93, O 2.00, O 2.02, O 2.32, O 2.42, Al 2.48, O 2.51, O 2.84, O 2.91", "next_site_eV": 1.27, "neighbours_there_Å": "O 1.85, O 2.10, O 2.10, O 2.15, O 2.16, O 2.33", "guest_moves_Å": 2.8, "film's_largest_move_Å": 2.2, "lesser_sites_passed": 1}, {"top_eV": 2.71, "neighbours_at_the_top_Å": "O 1.99, O 2.11, O 2.12, O 2.15, O 2.30, O 2.32, O 2.43, Al 2.49", "next_site_eV": 0.83, "neighbours_there_Å": "O 1.91, O 2.03, O 2.10, O 2.13, O 2.22, O 2.25, Al 2.60", "guest_moves_Å": 2.6, "film's_largest_move_Å": 1.5, "lesser_sites_passed": 2}, {"top_eV": 3.86, "top_is": "the highest point of a pull or a band, as no saddle converged", "neighbours_at_the_top_Å": "O 1.89, O 1.92, O 1.93, O 2.02, Hf 2.71, O 2.96", "next_site_eV": 1.71, "neighbours_there_Å": "O 1.88, O 1.98, O 2.05, O 2.11, O 2.12", "guest_moves_Å": 2.1, "film's_largest_move_Å": 1.6, "lesser_sites_passed": 3}, {"top_eV": 3.8, "top_is": "the highest point of a pull or a band, as no saddle converged", "neighbours_at_the_top_Å": "O 2.01, O 2.09, O 2.21, O 2.24, O 2.24, O 2.26, O 2.26, O 2.61", "next_site_eV": 1.54, "neighbours_there_Å": "O 2.02, O 2.09, O 2.11, O 2.19, O 2.20, O 2.28, O 2.31", "guest_moves_Å": 1.9, "film's_largest_move_Å": 1.5, "lesser_sites_passed": 1}, {"top_eV": 4.2, "top_is": "the highest point of a pull or a band, as no saddle converged", "neighbours_at_the_top_Å": "O 1.88, O 1.97, O 2.04, O 2.24, O 2.29, O 2.49, O 2.51, Hf 2.74", "next_site_eV": 1.57, "neighbours_there_Å": "O 1.98, O 2.04, O 2.05, O 2.11, O 2.17, O 2.27, O 2.54, Hf 2.59", "guest_moves_Å": 2.9, "film's_largest_move_Å": 1.8, "lesser_sites_passed": 2}, {"top_eV": 4.35, "neighbours_at_the_top_Å": "O 1.91, O 1.91, O 1.95, O 2.09, O 2.63", "next_site_eV": 3.05, "neighbours_there_Å": "O 1.92, O 1.94, O 2.05, O 2.10, O 2.26, O 2.65", "guest_moves_Å": 2.0, "film's_largest_move_Å": 1.4, "lesser_sites_passed": 1}], "film's_bonds_changed_at_the_end": {"broken": {"Al–O": 14, "Hf–O": 5}, "made": {"Al–O": 14, "Hf–O": 4}}, "lasting_change_in_the_film_eV": -1.6}}, "cell 2": {"search": "18 paths that a learned potential proposed, 594 pulls and 32 bands met 394 sites and 76 converged saddles, in 32,808 force calls, of which the last 1,244 gained little or nothing. It had gone on from a lower site that was found after it first ended.", "barrier_eV": {"r²SCAN": 5.24, "r²SCAN+rVV10": 5.24, "PBEsol": 4.89, "HSE06": 5.32, "DD-PBE0": 5.43}, "r²SCAN": {"lowest_site": {"film's_bonds_changed": {"broken": {"Al–O": 12, "Hf–O": 10}, "made": {"Al–O": 14, "Hf–O": 9}}, "neighbours_Å": "O 1.96, O 1.97, O 1.98, O 2.03, O 2.12, Hf 3.20", "guest's_Bader_charge_e": 2.11, "cell's_moment_μB": 0, "highest_filled_level": {"over_the_film's_valence_edge_eV": 1.62, "share_on_the_guest": 0.46}, "lowest_empty_level": {"over_the_film's_valence_edge_eV": 3.22, "share_on_the_guest": 0.34}, "film's_strain_energy_eV": 6.8, "atoms_within_3.6_Å_of_the_guest_xyz": "O 0.47 1.40 -1.30; O -0.73 -1.75 0.52; O 0.48 1.49 1.21; O -0.70 -0.82 -1.72; O 1.60 -0.79 1.14; Hf 0.58 0.11 -2.97; Hf 0.73 -2.47 1.82; O 1.73 -1.56 -2.18; Hf -3.08 0.78 0.42; Hf -2.18 -2.12 -1.10; Hf 1.26 2.98 0.01; O -2.13 2.65 0.61; Al 0.51 1.89 2.95; O -2.78 -0.03 2.28"}, "highest_top": {"distance_from_the_lowest_site_Å": 2.7, "film's_bonds_changed_since_then": {"broken": {"Al–O": 9, "Hf–O": 6}, "made": {"Al–O": 9, "Hf–O": 3}}, "neighbours_Å": "O 1.93, O 1.95, O 2.02, O 2.13, O 2.30, Al 2.66, O 2.68", "guest's_Bader_charge_e": 1.91, "cell's_moment_μB": 0, "highest_filled_level": {"over_the_film's_valence_edge_eV": 1.14, "share_on_the_guest": 0.37}, "lowest_empty_level": {"over_the_film's_valence_edge_eV": 2.66, "share_on_the_guest": 0.44}, "film's_strain_energy_eV": 9.84, "atoms_within_3.6_Å_of_the_guest_xyz": "O -0.14 0.63 1.82; O -1.91 0.26 0.28; O -0.36 -0.07 -1.99; O 1.50 1.37 -0.66; O 1.98 -0.63 0.97; Al 0.37 -2.59 0.47; O -1.47 -2.22 -0.28; Hf -1.57 -0.90 2.04; Al 2.36 1.04 0.91; Al 1.13 0.93 -2.42; O 1.25 -2.44 -1.13; Al -1.68 -1.63 -2.05; O -1.66 2.88 1.32"}, "hops": [{"top_eV": 4.27, "top_is": "the highest point of a pull or a band, as no saddle converged", "neighbours_at_the_top_Å": "O 1.95, O 1.98, O 2.06, O 2.19, O 2.28, O 2.29, O 2.48, Hf 2.58", "next_site_eV": 0.2, "neighbours_there_Å": "O 1.96, O 1.97, O 1.98, O 2.05, O 2.10, Hf 3.18", "guest_moves_Å": 0.1, "film's_largest_move_Å": 0.6, "lesser_sites_passed": 2}, {"top_eV": 3.92, "top_is": "the highest point of a pull or a band, as no saddle converged", "neighbours_at_the_top_Å": "O 1.97, O 1.97, O 2.06, O 2.17, O 2.19, O 2.23, Hf 2.68", "next_site_eV": 2.28, "neighbours_there_Å": "O 1.88, O 1.96, O 2.03, O 2.12, O 2.23, O 2.80", "guest_moves_Å": 0.9, "film's_largest_move_Å": 1.6}, {"top_eV": 5.24, "neighbours_at_the_top_Å": "O 1.93, O 1.95, O 2.02, O 2.13, O 2.30, Al 2.66, O 2.68", "next_site_eV": 2.74, "neighbours_there_Å": "O 1.85, O 1.89, O 2.06, O 2.08, Al 2.54, O 2.77, O 2.89", "guest_moves_Å": 3.4, "film's_largest_move_Å": 1.3, "lesser_sites_passed": 2}, {"top_eV": 4.67, "top_is": "the highest point of a pull or a band, as no saddle converged", "neighbours_at_the_top_Å": "O 1.83, O 1.89, O 1.93, O 2.78, O 2.92, Hf 3.42", "next_site_eV": 0.08, "neighbours_there_Å": "O 1.88, O 2.00, O 2.06, O 2.08, O 2.22", "guest_moves_Å": 4.4, "film's_largest_move_Å": 1.2, "lesser_sites_passed": 4}, {"top_eV": 4.39, "top_is": "the highest point of a pull or a band, as no saddle converged", "neighbours_at_the_top_Å": "O 1.99, O 1.99, O 2.03, O 2.08, O 2.21, Hf 2.56, O 2.69", "next_site_eV": 1.74, "neighbours_there_Å": "O 2.00, O 2.09, O 2.10, O 2.12, O 2.14, O 2.20, O 2.65, Hf 2.71", "guest_moves_Å": 2.2, "film's_largest_move_Å": 1.7, "lesser_sites_passed": 1}, {"top_eV": 4.54, "neighbours_at_the_top_Å": "O 1.82, O 2.04, O 2.09, O 2.37, O 2.37, O 2.38", "next_site_eV": 3.16, "neighbours_there_Å": "O 1.83, O 2.03, O 2.07, O 2.10, O 2.19", "guest_moves_Å": 2.2, "film's_largest_move_Å": 2.2, "lesser_sites_passed": 2}], "film's_bonds_changed_at_the_end": {"broken": {"Al–O": 5, "Hf–O": 8}, "made": {"Al–O": 5, "Hf–O": 6}}, "lasting_change_in_the_film_eV": 1.18}}}, "doubts": ["Some of these results are doubtful; see the notes after them."], "notes_on_the_results": {"doubts": ["In cell 2 the guest leaves the film damaged, so a lower way probably exists, which may be a collective one.", "The search in cell 2 was still finding lower chains or sites near its end."]}, "run_times": ["further relaxations at one charge, in r²SCAN at the searches' cutoff, in our DFT code, 2 runs (113 atoms): 89 to 99 s each on one H100.", "a stretch of the search for hops, in r²SCAN at the searches' cutoff, in our DFT code, 7 runs (113 atoms): 459 to 1,660 s each on one H100.", "searches for saddles and their ends with a learned potential, and not DFT, 6 runs (113 atoms): 396 to 818 s each on one shared H100.", "saddles from proposed paths, in r²SCAN at the searches' cutoff, in our DFT code, 3 runs (113 atoms): 266 to 271 s each on one H100.", "bands that could complete a lower chain, in r²SCAN at the searches' cutoff, in our DFT code, 3 runs (113 atoms): 19 to 89 s each on one H100.", "single points in r²SCAN, with the search for lower states, in our DFT code, 9 runs (112 to 113 atoms): 134 to 1,320 s each on 8 vCPUs (AMD EPYC 9755).", "single points in r²SCAN, then r²SCAN+rVV10, then PBEsol, with the search for lower states, in our DFT code, 5 runs (113 atoms): 367 to 867 s each on 8 vCPUs (AMD EPYC 9755).", "single points in HSE06, then DD-PBE0, with the search for lower states, in our DFT code, 5 runs (113 atoms): 43 to 74 s each on one H100.", "relaxations of the film with the guest taken out, in r²SCAN at the searches' cutoff, in our DFT code, 3 runs (112 atoms): 328 to 507 s each on 4 vCPUs (AMD EPYC 9755)."]}